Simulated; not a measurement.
{"formula": "Ca3Ni6PtB2", "space_group": "R-3m", "property": "plasma frequency and Fermi velocity", "method": {"name": "r²SCAN", "program": "The DFT code and BoltzTraP2 26.3.1", "known_error": "In our tests on 28 metals, its plasma frequencies missed the measured ones by 13% in the median and were mostly too high, most of all in the magnets Fe and FeSn, at 1.7 and 2.6 times the measured."}, "notes": ["BoltzTraP2 interpolated the bands from 968 irreducible k-points. The sums over the Fermi surface are at 300 K, without spin–orbit coupling. The plasma frequency is Drude's, unscreened. All electrons are taken to have one mean free path λ, which isn't calculated. Correlations that make electrons heavier are left out."], "structure": {"cell": {"a": 5.123, "c": 21.535}, "sites": [["Ca", "3a", 0, 0, 0], ["Ca", "6c", 0, 0, 0.1445], ["Ni", "18h", 0.1629, 0.8371, 0.3959], ["Pt", "3b", 0, 0, 0.5], ["B", "6c", 0, 0, 0.3305]], "relaxed_in": "r²SCAN", "starting_structure": "a calculated one from the Open Quantum Materials Database"}, "values": {"plasma_frequency_eV": 2.18, "rms_fermi_velocity_1e5_m_per_s": 3.71, "resistivity_times_mean_free_path_1e-16_ohm_m2": 41.5, "lowest_plasma_frequency_eV": 1.81, "highest_plasma_frequency_eV": 2.78, "resistivity_times_mean_free_path_along_best_axis_1e-16_ohm_m2": 27.6, "resistivity_times_mean_free_path_along_worst_axis_1e-16_ohm_m2": 55.3}, "ground_state": {"method": "r²SCAN", "program": "dft", "energy_above_hull_meV_per_atom": 0, "magnetic_order": "none"}, "notes_on_the_results": {"notes": ["The plasma frequency is 1.81 eV in the ab plane and 2.78 along c, with a root mean square of 2.18. On their own k-mesh, these sums have 0.18 states per eV and atom at the Fermi level.", "The resistivity times λ is 55.3 × 10⁻¹⁶ Ω m² in the ab plane and 27.6 along c, with a harmonic mean of 41.5."]}, "run_times": {"this_property": ["r²SCAN single point with band energies (12 atoms, 320 k-points, bands at 58 k-points): 29 s on 4 vCPUs (AMD EPYC).", "r²SCAN single point with band energies, 6 runs (12 atoms, 320 k-points): from 13 s (bands at 132 k-points) to 22 s (bands at 968 k-points) on 16 vCPUs (AMD EPYC), summing to 1.9 min.", "BoltzTraP2, band interpolation and Boltzmann transport, 4 runs (12 atoms): from 2 s (6 bands, 58 irreducible k-points) to 7 s (8 bands, 968 irreducible k-points) on 4 vCPUs (AMD EPYC), summing to 16 s.", "Together these used 33 vCPU-minutes."]}}